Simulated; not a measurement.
{"formula": "CaZnSi2O6", "space_group": "C2/c", "property": "point defect", "of": {"defect": "Al on Si's site"}, "method": {"name": "r²SCAN supercell at one k-point, searched from several starting structures in PBEsol, corrected for its size, and set against HSE06's band edges", "program": "VASP 6.6.1, with our DFT code for the band edges and the permittivity, and pydefect 0.10.1 for the correction", "known_error": "Twenty-four acceptors' levels were 0.26 eV from measured ones on average, and mostly too deep, and localised holes were up to 0.8 eV too deep; formation energies were 0.5 eV off for Schottky and Frenkel pairs, nearly all in halides, and a like calculation of neutral oxygen vacancies was 0.8 eV off."}, "notes": ["Charges from +3 to −1 were calculated, in a supercell of 80 atoms whose images lie 9.8 Å apart. There, at one mean-value k-point, away from Γ, VASP relaxed 17 defect structures with PBEsol, and then, with r²SCAN, the best at each charge that the defect held. A relaxation stops, often at its first step in the second functional, once it is predicted to gain under 4 meV more in the first or 8 meV in the second, and that gain is counted. One that runs out of steps may have up to 50 meV left. The size correction (after Kumagai and Oba) uses a static permittivity of 8.1 to 10.8 by axis.", "The remaining notes are on the crystal's structure and ground state.", "The gap in r²SCAN is typically 20 to 30% too narrow, by our tests."], "caution": "Some of these results are doubtful; see the notes after them.", "structure": {"cell": {"a": 9.815, "b": 8.95, "c": 5.256, "beta": 105.93}, "sites": [["Ca", "4e", 0, 0.2009, 0.25], ["Zn", "4e", 0, 0.5943, 0.25], ["Si", "8f", 0.2136, 0.0927, 0.7699], ["O", "8f", 0.1164, 0.4111, 0.1439], ["O", "8f", 0.1396, 0.2492, 0.6775], ["O", "8f", 0.1499, 0.0186, 0.005]], "relaxed_in": "r²SCAN", "starting_structure": "a measured one from the Crystallography Open Database"}, "values": {"host_band_gap_eV": 6.17, "stable_charges": null, "transition_levels": [{"charges": "+2/+1", "above_valence_band_eV": null, "below_conduction_band_eV": null}, {"charges": "+1/0", "above_valence_band_eV": null, "below_conduction_band_eV": null}, {"charges": "0/-1", "above_valence_band_eV": 1.72, "below_conduction_band_eV": 4.45, "kind": "hole localised at the defect"}], "formation_energy_with_fermi_level_at_valence_band_top_eV": {"+2": 1.05, "+1": null, "0": 1.74, "-1": 3.46}, "formation_energy_with_fermi_level_in_mid_gap_eV": 0.37, "growth_for_these_energies": {"favours_the_defect": "most", "chemical_potentials_from_elements_at_0_K_eV": {"Al": -6.9, "Si": -6.86}, "in_equilibrium_with": ["the phases into which the crystal would decompose, in its place", "O₂ gas at 1000 K and 1 bar", "solid SiO₂ from the Materials Project", "solid CaSiO₃ from the Materials Project", "solid Ca₃Al₂Si₃O₁₂ from the Materials Project"]}, "unpaired_electrons": {"+2": 1, "+1": 0, "0": 1, "-1": 0}, "capture_of_a_carrier": {"charge_before": 0, "captures": "electron", "zero_phonon_line_eV": 4.45, "relaxation_energy_eV": 1.18, "mean_phonon_energy_meV": 68, "huang_rhys_factor": 17.3, "classical_barrier_to_nonradiative_capture_eV": 2.28, "emission_peak_if_radiative_eV": 3.27, "emission_width_at_300_K_eV": 0.72}}, "ground_state": {"method": "r²SCAN", "program": "our DFT code", "energy_above_hull_meV_per_atom": 10, "magnetic_order": "none"}, "notes_on_the_results": {"notes": ["Aligned by the mean electrostatic potential, HSE06's valence-band top lies 0.92 eV below r²SCAN's, and its conduction-band bottom 0.29 eV above r²SCAN's, whose gap is 4.97 eV with the supercell's settings. Unless it is said below, a deep level stays put while those edges move, so its depth changes by that edge's shift.", "The charges' crossing (+2/−1) lies 0.80 eV above the valence-band top. At the level (0/−1) the hole is localised on a single O (one with 1 Al, 1 Ca and 1 Zn neighbours). Its energy is taken from the orbital that it empties, in the distorted cell with that orbital filled, since r²SCAN would spread it out, and moves with the valence-band top from r²SCAN to HSE06.", "At a charge of −1, it has 4 O at 1.71 to 1.81 Å, where Si had 4 O at 1.59 to 1.69 Å. At a charge of +2, with one unpaired electron and 65% of the atoms' spin on two O, it has 5 O at 1.73 to 2.04 Å, where Si had 4 O at 1.59 to 1.69 Å, and lies 1.2 Å off the site, and one O atom has moved 1.5 Å off its site, and two O have formed a bond of 1.43 Å. At a charge of 0 the defect has the localised hole. 77% of its orbital is on one O, with 7% on one Zn nearby. The O's bond to Al, of 1.71 Å, lengthens by 0.08 Å, its bond to Zn, of 1.97 Å, lengthens by 0.10 Å, and its bond to Ca, of 2.27 Å, lengthens by 0.14 Å.", "These energies put the crystal 10 meV per atom above its competing phases of other formulas, which is within the functional's error, so it is taken as level with them, which narrows the chemical potentials' range or fixes them.", "At a charge of 0 the defect can capture an electron from the conduction-band bottom, which frees 4.45 eV. The atoms then move, by 2.1 amu^½ Å in mass-weighted distance, and give 1.18 eV to phonons, so the emission peaks at 3.27 eV. Of that relaxation, 0.44 eV is the correction for the cell's size, mostly for the ions' polarisation beyond it. The motion and its forces are only those within the cell. By the forces that set off that motion, the phonons' mean energy is 68 meV, and so the Huang–Rhys factor is 17. That makes the band 0.67 eV wide at half its height in the cold, and 0.72 eV at 300 K. The two states' parabolas cross 2.3 eV up, which is the classical barrier to capture without light. Any error in HSE06's gap passes into these energies. Stiff modes rule the phonons' mean energy, so the Huang–Rhys factor is a lower bound. In our tests in GaN, this method's emission peaks were 0.15 to 0.9 eV too low.", "The closed shell at a charge of +1 came out unstable beside a stable open one, from whose structure it wasn't started. So a lower form or spin of it may have been missed, and its energy and levels aren't settled. By this method a hole also traps itself in the perfect crystal, by 0.58 eV, so no more than the rest of its depth binds it to the defect.", "These numbers aren't settled, and are only for information. The charges that came out stable are +2, 0 and −1. With the Fermi level at the valence-band top, the formation energy came out at 1.87 eV at a charge of +1. Counted from the valence-band top, the runs put the level (+2/0) at 0.34 eV.", "O₂ is taken as no richer than at 1000 K and 1 bar, and all else is at 0 K. With the Fermi level less than 2.72 eV below the conduction-band bottom its energy is below zero, so it would form until it had pushed the Fermi level back.", "Its structure at a charge of +1 isn't described here, and may differ by bonds that are broken or made. Only the nearest neighbours are listed, so longer bonds may be left out. HSE06 often makes so wide a gap too narrow, by a few tenths of an eV or, in the widest, by over 2 eV, so levels may lie further from one edge or both than is given, and one just inside the true gap may be missed. The edges' error also passes into the formation energies of charged states, and of those with a shallow or localised carrier."]}, "run_times": {"this_property": ["Our DFT code, r²SCAN single point (20 atoms, 45 k-points): 12 s on 4 vCPUs (AMD EPYC).", "Our DFT code, HSE06 single point with band energies (20 atoms, 30 k-points, bands at 2 k-points): 49 s on 16 vCPUs (AMD EPYC).", "Our DFT code, r²SCAN single point with band energies (20 atoms, 90 k-points, bands at 4 k-points): 29 s on 4 vCPUs (AMD EPYC).", "Our DFT code, r²SCAN DFPT Γ-point phonons, permittivity and Born charges with their ground state (20 atoms, 45 k-points, further k-points of its own for the field's response): 28 s on 16 vCPUs (AMD EPYC).", "pydefect, finite-size charge corrections, 25 runs: 2 to 4 s each on 4 vCPUs (AMD EPYC), summing to 73 s.", "Its runs, timed or not, include those on the perfect crystal, and any on an element, but not those behind its hull of competing phases."]}}